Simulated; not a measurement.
{"formula": "Y3Mg3Ag2Au", "space_group": "P-62m", "property": "relaxed structure and formation energy", "method": {"name": "r²SCAN", "program": "our DFT code", "known_error": "On alloys and other crystals with few anions or none in our tests, it missed measured formation enthalpies by 0.05 eV per atom and volumes by 1.5% on average. Its competing phases and elements may have used any of our builds. Put on one zero, their energies agreed within 0.13 meV per atom in nine of ten, but about one magnetic run in fifty ended in another state."}, "notes": ["A learned potential took the relaxation's first steps, and DFT finished it. No distortion of lower symmetry was looked for, except any that an order of spins or orbitals brings, so the crystal may be unstable against one.", "The values with spin–orbit coupling rest on a further run, with no atom moved. All the others leave it out. In our tests on six compounds, our DFT code and VASP differed by 0.01 eV per atom on average in the coupling's effect on the formation energy.", "The hull is built from a list of measured and predicted phases of these elements, in the same method. Most of those were relaxed by a learned potential and then loosely by DFT, which in a few left the potential's cell as it was.", "In our tests the cohesive energies of 22 transition metals missed by 0.4 eV per atom on average, and a compound carries its elements' errors in proportion.", "The states at the Fermi level are averaged over about 0.1 eV.", "The formation energy is relative to hcp Y (ferromagnetic in r²SCAN, unlike the real metal; the moments lower that metal by about 40 meV per Y atom), hcp Mg, fcc Ag and fcc Au.", "Our list of phases has no other structure of this formula, so none was compared."], "structure": {"cell": {"a": 7.569, "c": 4.215}, "sites": [["Y", "3f", 0.4083, 0, 0], ["Mg", "3g", 0.7578, 0, 0.5], ["Ag", "2d", "1/3", "2/3", 0.5], ["Au", "1a", 0, 0, 0]], "relaxed_in": "r²SCAN", "before_relaxation": {"source": "a calculated one from the Open Quantum Materials Database", "space_group": "P-62m", "cell": {"a": 7.601, "c": 4.2}, "sites": [["Y", "3f", 0.4079, 0, 0], ["Mg", "3g", 0.7563, 0, 0.5], ["Ag", "2d", "1/3", "2/3", 0.5], ["Au", "1a", 0, 0, 0]]}}, "values": {"formation_energy_eV_per_atom": -0.428, "energy_above_hull_meV_per_atom": 11, "cohesive_energy_eV_per_atom": 3.39, "band_gap_eV": 0.0, "states_at_fermi_level_per_eV_per_atom": 0.82, "unenhanced_sommerfeld_coefficient_mJ_per_K2_per_mol_of_atoms": 1.93, "density_g_per_cm3": 5.97, "volume_Å3_per_atom": 23.24, "magnetic_order": "none", "formation_energy_with_spin_orbit_eV_per_atom": -0.439, "band_gap_with_spin_orbit_eV": 0.0, "states_at_fermi_level_with_spin_orbit_per_eV_per_atom": 0.82, "dimensions_of_bonding": 3, "is_polar": false, "nearest_neighbours_Å": {"Mg–Au": 2.79, "Mg–Ag": 2.93, "Y–Au": 3.09}, "neighbours": {"Y": "1 Au at 3.09 Å, 4 Ag at 3.11 Å and 6 Mg (2 at 3.38 and 4 at 3.42 Å)", "Mg": "2 Au at 2.79 Å, 2 Ag at 2.93 Å, 2 Mg at 3.17 Å and 6 Y (2 at 3.38 and 4 at 3.42 Å)", "Ag": "3 Mg at 2.93 Å and 6 Y at 3.11 Å", "Au": "6 Mg at 2.79 Å and 3 Y at 3.09 Å"}, "shortest_distances_of_other_pairs_Å": {"Y–Y": 3.97}, "lowest_mixture_of_other_formulas": [{"formula": "YMgAg", "space_group": "P-62m", "share_of_atoms": 0.5, "formation_energy_eV_per_atom": -0.284, "structure_is_from": "the Materials Project"}, {"formula": "Y3Mg3AgAu2", "space_group": "P-62m", "share_of_atoms": 0.5, "formation_energy_eV_per_atom": -0.594, "structure_is_from": "OQMD"}], "energy_above_that_mixture_meV_per_atom": 11}, "notes_on_the_results": {"notes": ["No lower state came from starting with parallel or opposed spins. The first, coarse run had moments, which died in the relaxation."]}, "run_times": {"relaxation_and_ground_state": ["The learned potential PET-MAD, first guess at the structure, which DFT may not use (9 atoms): 10 s on 4 vCPUs (Intel Xeon).", "Our DFT code, r²SCAN single point, 10 runs (9 atoms): from 10 s (225 k-points, light settings) to 36 s (225 k-points, spin-polarised, light settings) on 4 vCPUs (AMD EPYC), summing to 3.4 min.", "Our DFT code, r²SCAN single point, 4 runs (18 atoms, spin-polarised, light settings): from 15 s (5×5×5 k-mesh) to 53 s (162 k-points) on 16 vCPUs (AMD EPYC), summing to 1.9 min.", "Our DFT code, r²SCAN relaxation, 3 runs (9 atoms, 5 steps): from 15 s to 18 s (both of those: 225 k-points, spin-polarised) on 16 vCPUs (AMD EPYC), summing to 49 s.", "Our DFT code, r²SCAN single point with band energies (9 atoms, 270 k-points, bands at 120 k-points): 13 s on 16 vCPUs (AMD EPYC).", "Our DFT code, r²SCAN single point with density of states (9 atoms, 112 k-points, 896-point k-mesh for the density of states): 21 s on 4 vCPUs (AMD EPYC).", "Our DFT code, r²SCAN+SOC single point with density of states (9 atoms, 112 k-points, 896-point k-mesh for the density of states): 19 s on 16 vCPUs (AMD EPYC).", "Together these used 67 vCPU-minutes."]}}